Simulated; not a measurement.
{"material": "amorphous In₅₄Ga₄₆ oxide", "family": "amorphous oxide semiconductors", "design": {"base": "In", "second": "Ga", "second_percent": 46, "third": null, "third_percent": 0, "fourth": null, "fourth_percent": 0}, "nominal_atomic_percent": {"Ga": 18.4, "In": 21.6, "O": 60.0}, "method": "The learned potential PET-MAD-S 1.6 cooled 6 melts of about 100 atoms (starting temperature 3200 to 3600 K) at 70 to 80 K/ps, with its pressure corrected to DFT's, to 45% of their starting temperature, and then to 300 K in a few ps. r²SCAN+rVV10 then relaxed each glass's atoms and volume at 0 K. Springs kept the hot anions from pairing. So fast a quench leaves more disorder than a real glass has, and the composition may really crystallise or unmix. VASP then calculated the cells in r²SCAN+rVV10 at one k-point, without spin. A cell counts as relaxed if no force is over 0.15 eV/Å. A learned potential proposes how the ions follow a strain or a field, and directions in which it slides are pinned. That can leave one cell's modulus a fifth too high. The moduli are Voigt's averages, an upper bound. Neighbours are counted within 1.32 times the cation's usual distance to its three nearest anions, and their means are over the cations. The mean bond length averages each kind of bond's median. The formation energy is from the elements' crystals and molecules, whose runs had their own cutoff and k-meshes, with no correction. The electrons' responses are plain r²SCAN's. ε∞ is from our DFT code, by perturbation theory on a 3×3×3 mesh, with the cells as VASP had relaxed them. The ions' part of κ is VASP's, with Born charges from a finite field at one k-point. The spectrum is VASP's, of independent electrons on a 3×3×3 mesh, with the empty bands raised by HSE06's shift. Tauc's line is fitted where α is 30,000 to 200,000 per cm, and no gap is given where it ends well below the cells' lowest transitions. The index is at 633 nm, from our DFT code's ε∞, with that spectrum's dispersion.", "check_against_measurements": {"summary": "Against measurements on dense films and bulk glasses of oxides and oxynitrides, this method's mean error, and its root-mean-square error in a change, were: density 1% low and 5% (45 cases); Young's modulus 18% low and 21% (29 cases); index 1% high and 3% (34 cases); dielectric constant κ 3% low and 37% (76 cases); Tauc gap 13% low and 23% (31 cases, and 1 with no value). Over amorphous materials of all sorts, they were 1% high and 2% for 50 bond lengths, and 1% high and 13% for 53 coordination numbers. No formation energy or thermal conductivity was compared. Those cases had ε∞ from VASP's finite field at one k-point, so the index and κ with our DFT code's ε∞ haven't been compared with measurements.", "properties": {"density": {"bar": "met", "least_change_taken_as_resolved": "12%"}, "Young's modulus": {"bar": "missed, with an error in a change of 21% (23% among films), against a bar of 11% and 64% for predicting no change", "least_change_taken_as_resolved": "26%"}, "refractive index": {"bar": "missed, with an error in a change of 4.1% among films, against a bar of 3.5% and 19% for predicting no change", "least_change_taken_as_resolved": "7%"}, "dielectric constant κ": {"bar": "missed, with an error in a change of 37% (45% among films), against a bar of 15% and 90% for predicting no change", "least_change_taken_as_resolved": "57%"}, "mean bond length": {"bar": "missed, with an error in a change of 2.7% among films, against a bar of 2% and 22% for predicting no change", "least_change_taken_as_resolved": "4%"}, "mean coordination number": {"bar": "missed, with an error in a change of 13% (15% among films), against a bar of 10% and 69% for predicting no change", "least_change_taken_as_resolved": "17%"}}}, "density_g_per_cm3": {"mean": 6.261, "standard_error": 0.065, "cells": 6}, "youngs_modulus_gpa": {"mean": 116.139, "standard_error": 5.195, "cells": 6}, "refractive_index": {"mean": 2.082, "standard_error": 0.016, "cells": 4}, "static_dielectric_constant": {"mean": 14.593, "standard_error": 0.549, "cells": 4}, "mean_coordination": {"mean": 5.192, "standard_error": 0.056, "cells": 6}, "mean_bond_length_angstrom": {"mean": 2.051, "standard_error": 0.005, "cells": 6}, "formation_energy_ev_per_atom": {"mean": -1.887, "standard_error": 0.003, "cells": 6}, "reuss_lower_bound_on_youngs_modulus_gpa": 104.354, "neighbours": {"Ga": {"O": {"number": 4.636, "median_distance_angstrom": 1.901}}, "In": {"O": {"number": 5.662, "median_distance_angstrom": 2.154}}, "O": {"Ga": {"number": 1.417, "median_distance_angstrom": 1.901}, "In": {"number": 2.044, "median_distance_angstrom": 2.154}}}, "notes_on_the_results": {"remarks": ["HSE06's highest filled and lowest empty levels at Γ, which may be a defect's, lie 2.60, 2.71, 2.47, 2.68 eV apart in the cells. It puts the six levels on each side of the gap 1.13 eV further apart, on average, than r²SCAN does.", "No Tauc gap is given, since the fitted line ends below the cells' lowest transitions.", "The cells' own indices are 2.089, 2.060, 2.124, 2.054, and those cells' mean density is 6.263 g/cm³."]}, "run_times": ["r²SCAN response to a field in our DFT code, 4 runs (100 atoms): 26 to 30 s each on one H100."]}